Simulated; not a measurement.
{"formula": "InSiP3", "space_group": "Pnma", "property": "point defect", "of": {"defect": "Ge on P's site", "site": ["P", "8d", 0.0968, 0.0665, 0.5927]}, "method": {"name": "HSE06 supercell at one k-point, with the atoms held where r²SCAN left them after a search in PBEsol, and corrected for its size", "program": "VASP 6.6.1, with our DFT code for the band gap and the permittivities, and pydefect 0.10.1 for the correction"}, "notes": ["Charges from +1 to −1 were calculated, in a supercell of 80 atoms whose images lie 12.2 Å apart. There, at one mean-value k-point, away from Γ, VASP relaxed nine defect structures with PBEsol, and then, with r²SCAN, the best at each charge that the defect held. A relaxation stops, often at its first step in the second functional, once it is predicted to gain under 4 meV more in the first or 8 meV in the second, and that gain is counted. One that runs out of steps may have up to 50 meV left. The size correction (after Kumagai and Oba) uses a static permittivity of 19 to 27 by axis. Of two sites it is on the one that is lowest at a charge of −1, by 0.19 eV in PBEsol. Its other charges were started only there, and on another site its levels may differ.", "Only the nearest neighbours are listed, so longer bonds may be left out.", "A shallow level's depth isn't the hybrid's own, since the model takes its mass and permittivity from the study in r²SCAN."], "caution": "The crystal's structure or ground state is in some doubt; see the notes after the results.", "values": {"host_band_gap_eV": 0.51, "stable_charges": [0, -1], "transition_levels": [{"charges": "0/-1", "above_valence_band_eV": 0.02, "below_conduction_band_eV": 0.49, "kind": "shallow acceptor"}]}, "structure": {"cell": {"a": 6.124, "b": 10.182, "c": 6.58}, "sites": [["In", "4a", 0, 0, 0], ["Si", "4c", 0.0005, 0.25, 0.4199], ["P", "4c", 0.1296, 0.25, 0.1011], ["P", "8d", 0.0968, 0.0665, 0.5927]], "relaxed_in": "r²SCAN", "starting_structure": "a calculated one from the Alexandria database"}, "ground_state": {"method": "r²SCAN", "program": "our DFT code", "energy_above_hull_meV_per_atom": 19, "magnetic_order": "none"}, "notes_on_the_results": {"notes": ["VASP then ran HSE06 on two of the defect's structures and on the perfect cell, with the atoms held. Those are the states that were stable in r²SCAN or might become so, and the hybrid hasn't tested any other charge. The valence-band top is the perfect cell's highest level, moved by r²SCAN's step from its k-point to the true top, and the gap of 0.5 eV is HSE06's by our DFT code.", "As the Fermi level rises through the gap, the defect's charge goes from 0 to −1. (0/−1) is shallow: no deeper state of its hole was found, and a hydrogen-like model with a calculated band mass of 0.63 free-electron masses binds it by roughly 0.016 eV. No positive state was found to be stable in the gap.", "Counting from the valence-band top, the study from r²SCAN's energies, in the same gap, has (0/−1) shallow, about 0.016 eV from the valence-band top by a hydrogen-like model.", "At a charge of −1, it has 1 P at 2.32 Å, 1 Si at 2.37 Å and 2 In at 2.61 to 2.71 Å, where P had 1 P at 2.17 Å, 1 Si at 2.26 Å and 2 In at 2.63 to 2.83 Å.", "The remaining notes are on the crystal's structure and ground state.", "In r²SCAN, a gap as narrow as this crystal's is often half the real one, or less."], "on_the_method": {"known_error": "Only two deep acceptors' levels were checked, which were 0.06 and 0.13 eV deeper than measured."}}, "run_times": {"this_property": ["Our DFT code, r²SCAN single point (20 atoms, 24 k-points): 14 s on 4 vCPUs (Intel Xeon).", "Our DFT code, HSE06 single point with band energies, 3 runs (20 atoms, 54 k-points): from 1.9 min (bands at 2 k-points) to 6.5 min (bands at 14 k-points) on 32 vCPUs (Intel Xeon), summing to 13 min.", "Our DFT code, r²SCAN single point with band energies (20 atoms, 75 k-points, bands at 4 k-points): 19 s on 4 vCPUs (Intel Xeon).", "Our DFT code, r²SCAN DFPT Γ-point phonons, permittivity and Born charges with their ground state (20 atoms, 90 k-points, 360-point k-mesh for the density and further k-points of its own for the field's response): 3.6 min on 16 vCPUs (Intel Xeon).", "pydefect, finite-size charge corrections, 9 runs: 2 to 3 s each on 4 vCPUs (AMD EPYC), summing to 19 s.", "Its runs, timed or not, include those on the perfect crystal, and the semilocal search for the defect's structures."]}}